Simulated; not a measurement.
{"film": "amorphous Ga–Zn oxide (Ga:Zn = 1:2)", "defect": "an oxygen vacancy", "method": "Plane-wave PAW DFT in VASP 6.6.1, with the potentials In_d, Ga_d_GW, Zn, O and H, at 450 eV, in a periodic amorphous cell of about 72 metal atoms, made self-consistent at the one k-point (¼, ¼, ¼). Each run begins with a rough one in PBEsol, which in a charged cell gives a BRMIX warning, as it starts from neutral atoms. Every run is a single point at a structure that r²SCAN relaxed in our DFT code, in a cell that a learned potential had quenched. A defect's structure is a minimum from a search about one site. It needn't be the lowest there, nor its charge the stable one. The cell has one defect for about 100 O, and a uniform background cancels any charge. Its O are matched to the perfect film's by the least movement, which also names any vacant site, and a distance from the defect is from the nearest of that site and its H. r²SCAN and LAK are meta-GGAs, and HSE06 is a screened hybrid. A quadrupole coupling, as NMR sees it, is C_Q = eQV_zz/h, where V_zz is the largest principal value in size of the electric field gradient at the nucleus, with the atoms at rest and no spin. η is that tensor's asymmetry, from 0 to 1, and near 1 the sign of C_Q means little. Q is 2.85783 for ²H, −25.58 for ¹⁷O, 772 for ¹¹⁵In, 107 for ⁷¹Ga and 122 for ⁶⁷Zn, in mb (Pyykkö, Mol. Phys. 116, 1328, 2018), the last good to 8%. The cores are frozen, so their polarisation is left out. The atoms described are any H, any hydroxyl's O, the nearest metal to any H on metal and, where electrons are trapped, the nearby metal or pair of metals whose spheres gain most s electrons in r²SCAN. Beside an H, those must also match the metals that hold the electrons in our DFT code. If that leaves no O or no metal, the most changed one is added, which is that within 4 Å whose 1s level the defect moves most, up or down. In, Ga and Zn count as bonded to O within 2.65, 2.35 and 2.5 Å, and to H within 2.45, 2.2 and 2.25, and H to O within 1.3.", "film's_making": "The film is modelled by 7 cubic, periodic and stoichiometric cells of 156 atoms, with no surface and no hydrogen of their own. A learned potential cooled each from a melt, at 30 K/ps from 1,900 to 700 K, at no pressure. Most compositions were cooled more slowly, but those like this one then tend to crystallise. 1 more of this film's cells was dropped for beginning to crystallise. r²SCAN relaxed the cells to zero pressure, though a cube keeps a shear stress of about 1 GPa, and aged them: it put a vacancy (neutral, and +2) or a proton at each O, or a hydride beside each metal atom, relaxed, undid that and relaxed again, and kept any form that was over 0.04 eV lower with no O–O or metal–metal bond. A wider search can still find lower ones. A sputtered or ALD film isn't made so, and its structure may differ.", "known_errors": "Against PySCF's r²SCAN with all electrons in 11 small molecules, the gradients at In, Ga and Zn were on average 10 to 12% too small with the usual potentials, and 2 to 4% with semicore ones, which free the next s and p shells. With either they were about 4% too small at O, and 3% too large at H. In four cells of amorphous InGaZnO₄, semicore potentials raised In's by 10%, Ga's by 9% and Zn's by 4%. No value here is corrected for that. In five defects' cells with the usual potentials, a cutoff of 600 eV or four k-points moved an element's in r²SCAN by under 1% on average. No larger cell was tried, and no second code has repeated a film.", "lab_check": "Against seven measured couplings of Zn, Ga and O in crystalline oxides and hydroxides, r²SCAN's median miss was 20%, which misses our bar of 15%, LAK's 20% and HSE06's 18%. r²SCAN's were 20 to 26% too small at three Ga, 43% at the one Zn, and up to 17% too large at three O. With semicore potentials, which we tried afterwards, its median miss was 18%. We found none at In or H, or in a film.", "series": "Quadrupole couplings: oxygen vacancies in amorphous Ga–Zn oxide (Ga:Zn = 1:2)", "cell": {"name": "cell 7, site 107", "atoms_with_no_defect": "Ga24 Zn48 O84", "side_Å": 12.62, "film's_density_g/cm³": 5.14}, "charge": "0", "metals_about_the_vacant_site_in_the_perfect_film": "GaZn3", "atoms_within_4_Å_of_the_defect_or_described_below,_by_their_numbers_in_this_cell,_xyz_in_Å": "the vacant site: 0.00 0.00 0.00; Zn 57: 1.06 -0.58 0.69; Ga 7: -1.28 -0.48 1.02; Zn 58: 0.68 2.13 -1.01; O 129: 2.52 -0.77 -0.44; O 126: -1.29 1.19 2.03; Zn 36: 1.64 -0.51 -2.11; O 149: -2.75 -0.31 -0.15; Zn 42: 0.67 1.61 2.25; O 137: 1.64 2.30 0.58; O 132: 0.68 1.09 -2.58; O 124: 1.69 -0.12 2.52; O 81: 0.25 -1.80 -2.74; O 92: -1.14 2.94 -0.95; O 90: -1.79 -2.02 1.96; Zn 62: -1.86 2.80 0.96; O 102: 0.36 -3.64 -0.32; Zn 55: -0.59 -3.44 1.39; Ga 6: -0.45 -3.26 -1.94; Zn 29: -2.78 2.04 -1.82; Zn 48: -0.83 0.73 -3.76; Zn 32: -3.27 -2.14 -0.68", "about_this_form": ["The perfect film here is a lower form of the cell, to which the search for this defect led."], "nuclei": [{"nucleus": "¹⁷O of atom 129", "is": "the most changed O within 4 Å", "neighbours_(and_how_many_O_each_metal_has)": "Zn at 1.86 Å (2 O), Zn at 1.90 Å (4 O), Zn at 2.05 Å (4 O), Zn at 2.10 Å (4 O)", "from_the_defect_Å": 2.67, "in_the_perfect_film": "Zn at 1.90 Å (4 O), Zn at 1.93 Å (4 O), Zn at 1.98 Å (4 O), Zn at 2.08 Å (4 O)", "moved_from_there_Å": 0.17, "in_the_perfect_film_in_r²SCAN": {"C_Q_MHz": 3.64, "η": 0.85}, "C_Q_MHz": {"r²SCAN": -2.59, "LAK": -2.48, "HSE06": -2.66}, "η": {"r²SCAN": 0.65, "LAK": 0.58, "HSE06": 0.67}}, {"nucleus": "⁶⁷Zn of atom 57", "is": "a metal with a share of the trapped electrons", "neighbours": "O at 1.86 and 1.99 Å; nearest metal Ga at 2.37 Å", "from_the_defect_Å": 1.39, "in_the_perfect_film": "O at 1.88, 1.90, 1.98 and 2.03 Å; nearest metal Zn at 2.77 Å", "moved_from_there_Å": 1.16, "s_electrons_gained_in_r²SCAN": 0.13, "in_the_perfect_film_in_r²SCAN": {"C_Q_MHz": 22.0, "η": 0.85}, "C_Q_MHz": {"r²SCAN": 48.5, "LAK": 49.3, "HSE06": 49.8}, "η": {"r²SCAN": 0.65, "LAK": 0.65, "HSE06": 0.68}}, {"nucleus": "⁷¹Ga of atom 7", "is": "a metal with a share of the trapped electrons", "neighbours": "O at 1.88, 1.88 and 1.96 Å; nearest metal Zn at 2.37 Å", "from_the_defect_Å": 1.71, "in_the_perfect_film": "O at 1.81, 1.83, 1.85 and 1.90 Å; nearest metal Ga at 3.13 Å", "moved_from_there_Å": 0.18, "s_electrons_gained_in_r²SCAN": 0.1, "in_the_perfect_film_in_r²SCAN": {"C_Q_MHz": -15.6, "η": 0.65}, "C_Q_MHz": {"r²SCAN": -18.8, "LAK": -19.7, "HSE06": -19.6}, "η": {"r²SCAN": 0.97, "LAK": 0.91, "HSE06": 0.94}}], "other_atoms_within_4_Å": {"columns": "the atom (and its neighbours), its distance from the defect in Å, C_Q in MHz in the perfect film in r²SCAN, the same here in r²SCAN, LAK and HSE06, and η here in r²SCAN", "rows": ["Zn 58 (4 O) 2.46 23.9 38.8 39.4 39.5 0.70", "O 126 (GaZn3) 2.68 1.63 -1.23 -1.22 -1.27 0.65", "Zn 36 (4 O) 2.72 -21.6 26.1 26.6 26.8 0.84", "O 149 (Ga2Zn) 2.77 4.41 4.03 3.73 4.19 0.64", "Zn 42 (4 O) 2.84 -26.5 -17.7 -17.9 -18.5 0.24", "O 137 (GaZn2) 2.88 4.92 5.48 5.08 5.67 0.65", "O 132 (Zn4) 2.89 -2.68 -2.74 -2.63 2.82 0.97", "O 124 (Zn4) 3.04 1.10 4.08 3.76 4.24 0.06", "O 81 (Ga2Zn) 3.29 4.75 4.44 4.11 4.65 0.74", "O 92 (GaZn3) 3.29 2.29 -2.39 -2.33 -2.49 0.98", "O 90 (GaZn2) 3.34 5.73 4.89 4.60 5.05 0.14", "Zn 62 (4 O) 3.49 -24.1 22.0 22.5 22.3 0.93", "O 102 (GaZn2) 3.68 4.71 4.65 4.39 4.81 0.36", "Zn 55 (4 O) 3.76 17.6 17.6 17.8 18.2 0.68", "Ga 6 (4 O) 3.82 16.1 20.0 20.0 20.7 0.72", "Zn 29 (4 O) 3.89 -19.8 -19.4 -19.7 -20.2 0.61", "Zn 48 (4 O) 3.92 33.2 30.1 30.7 30.8 0.52", "Zn 32 (4 O) 3.96 21.6 21.6 21.9 22.1 0.68"]}, "run_times": ["r²SCAN ground state, with core levels and field gradients, in VASP, 2 runs (155 to 156 atoms): 368 to 477 s each on 16 vCPUs (AMD EPYC, Intel Xeon).", "LAK ground state, with core levels and field gradients, in VASP (155 atoms): 497 s on 16 vCPUs (Intel Xeon).", "HSE06 ground state, with core levels and field gradients, in VASP (155 atoms): 2,030 s on 16 vCPUs (Intel Xeon)."]}